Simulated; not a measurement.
{"formula": "Ba2PdSn6", "space_group": "P-3m1", "property": "plasma frequency and Fermi velocity", "method": {"name": "r²SCAN", "program": "The DFT code and BoltzTraP2 26.3.1", "known_error": "In our tests on 28 metals, its plasma frequencies missed the measured ones by 13% in the median and were mostly too high, most of all in the magnets Fe and FeSn, at 1.7 and 2.6 times the measured."}, "notes": ["BoltzTraP2 interpolated the bands from 266 irreducible k-points. The sums over the Fermi surface are at 300 K, without spin–orbit coupling. The plasma frequency is Drude's, unscreened. All electrons are taken to have one mean free path λ, which isn't calculated. Correlations that make electrons heavier are left out.", "The remaining notes are on the crystal's structure and ground state.", "r²SCAN puts grey tin, the reference for Sn, about 0.1 eV per atom too far below white tin, the metal (against the real difference in Mehl et al., arXiv:2010.07168). So a metal's formation energy can be about 0.1 eV too high for each Sn atom, as our fit to measured intermetallics also finds, with a wide scatter. That changes its energy above the hull only where elemental Sn is a competing phase."], "structure": {"cell": {"a": 7.037, "c": 6.126}, "sites": [["Ba", "2d", "1/3", "2/3", 0.168], ["Pd", "1a", 0, 0, 0], ["Sn", "6i", 0.1623, 0.8377, 0.685]], "relaxed_in": "r²SCAN", "starting_structure": "a calculated one from the Alexandria database"}, "values": {"plasma_frequency_eV": 3.78, "rms_fermi_velocity_1e5_m_per_s": 6.73, "resistivity_times_mean_free_path_1e-16_ohm_m2": 24.8, "lowest_plasma_frequency_eV": 3.22, "highest_plasma_frequency_eV": 4.03, "resistivity_times_mean_free_path_along_best_axis_1e-16_ohm_m2": 21.8, "resistivity_times_mean_free_path_along_worst_axis_1e-16_ohm_m2": 34.2}, "ground_state": {"method": "r²SCAN", "program": "dft", "energy_above_hull_meV_per_atom": 51, "magnetic_order": "none"}, "notes_on_the_results": {"notes": ["The plasma frequency is 4.03 eV in the ab plane and 3.22 along c, with a root mean square of 3.78. On their own k-mesh, these sums have 0.35 states per eV and atom at the Fermi level.", "The resistivity times λ is 21.8 × 10⁻¹⁶ Ω m² in the ab plane and 34.2 along c, with a harmonic mean of 24.8."]}, "run_times": {"this_property": ["r²SCAN single point with band energies (9 atoms, 180 k-points, bands at 51 k-points): 22 s on 4 vCPUs (AMD EPYC).", "r²SCAN single point with band energies, 4 runs (9 atoms, 180 k-points): from 13 s (bands at 100 k-points) to 18 s (bands at 320 k-points) on 16 vCPUs (AMD EPYC), summing to 66 s.", "BoltzTraP2, band interpolation and Boltzmann transport, 3 runs (9 atoms): from 6 s (5 bands, 51 irreducible k-points) to 7 s (4 bands, 100 irreducible k-points) on 4 vCPUs (AMD EPYC), summing to 19 s.", "Together these used 20 vCPU-minutes."]}}